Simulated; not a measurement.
{"formula": "La2YInO6", "space_group": "P2_1/c", "property": "band gap under pressure", "method": {"name": "r²SCAN, from cells of slightly less and more volume with the shape and atoms relaxed, at 0 K", "program": "dft", "known_error": "In our tests of r²SCAN on nine mostly stiff crystals without moments, the gap's dE/d ln V was on average 1.0 eV from the measured one and its dE/dP 7 meV per GPa, though a soft crystal's error per GPa can be many times that."}, "notes": ["The remaining notes are on the crystal's structure and ground state.", "The gap in r²SCAN is typically 20 to 30% too narrow, by our tests."], "caution": "Some of these results are doubtful; see the notes after them.", "values": {"gap_slope_with_pressure_meV_per_GPa": 46.1, "gap_slope_with_log_volume_eV": -6.93, "least_direct_gap_slope_with_log_volume_eV": null, "hydrostatic_bulk_modulus_GPa": 150}, "structure": {"cell": {"a": 5.806, "b": 6.017, "c": 10.169, "beta": 124.36}, "sites": [["La", "4e", 0.2668, 0.0516, 0.7508], ["Y", "2a", 0, 0, 0], ["In", "2d", 0.5, 0, 0.5], ["O", "4e", 0.1321, 0.0521, 0.254], ["O", "4e", 0.2645, 0.6943, 0.0646], ["O", "4e", 0.3742, 0.1995, 0.0643]], "relaxed_in": "r²SCAN", "starting_structure": "a calculated one from the Alexandria database"}, "ground_state": {"method": "r²SCAN", "program": "dft", "energy_above_hull_meV_per_atom": 13, "band_gap_eV": 4.71, "magnetic_order": "none"}, "notes_on_the_results": {"notes": ["With 2% less and more volume (steps of 0.02 in ln V), and the shape and atoms relaxed, the pressure changes by +3.15 and −2.87 GPa, which is a bulk modulus of 150 GPa. Each 1% of volume changes a by 0.29%, b by 0.26% and c by 0.38%, and the angles too.", "The r²SCAN gap changes by +136 meV when squeezed and by −141 meV when stretched, so dE/d ln V is −6.93 eV and dE/dP is 46.1 meV per GPa.", "The least direct gap changes by +25 meV when squeezed and by −116 meV when stretched. Those make no single slope. The squeezed side alone gives a dE/d ln V of −1.23 eV and the stretched side −5.81, and neither counts as a result."]}, "run_times": {"this_property": ["r²SCAN relaxation in a fixed cell, 9 runs (20 atoms, 140 k-points): from 10 s (1 step) to 32 s (4 steps) on 16 vCPUs (AMD EPYC), summing to 3.1 min.", "r²SCAN single point with band energies, 3 runs (20 atoms, 36 k-points): from 9 s to 11 s (both of those: bands at 59 k-points) on 16 vCPUs (AMD EPYC), summing to 29 s.", "Together these used 57 vCPU-minutes."]}}